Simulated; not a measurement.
{"formula": "YTa2Fe3", "space_group": "P4/mmm", "property": "magnetocrystalline anisotropy and orbital moments", "method": {"name": "r²SCAN with spin–orbit coupling, in the projected form, by second variation, summed by tetrahedra", "program": "dft", "known_error": "On 20 ferromagnetic metals in our tests, given their measured structures and orders, it had the measured easy direction for 16 and the anisotropy constant within a factor of two for 10, but another order can reverse its sign. r²SCAN has no unique form for spins that can tilt. On 60 random magnets with small cells, in the DFT code but with smearing, older PAW data and coarser k-meshes, the spin–orbit part in its multicollinear form, which we trust less, differed from the projected form's by a median of 21%, and had the other sign for 6. In the projected form, second variation came within 10% of self-consistent runs for 56 of the 58 of those that had both."}, "notes": ["In the calculated order, spins are opposed in all of the Fe1–Fe2 pairs at 2.85 Å and in none of the Fe1–Fe1 pairs at 3.11 Å. An element's sites are numbered as they come in the structure. The real crystal's pattern can be another.", "With so heavy an element, second variation can be a third off a self-consistent result.", "The anisotropy is for 0 K, and includes the dipolar energy. We haven't tested the orbital moments against measurements.", "The remaining notes are on the crystal's structure and ground state.", "r²SCAN puts the magnetic metals Cr, Fe and Co too low in energy beside many of their compounds, so one that has been made can seem unstable, most of all where that element is among its competing phases.", "r²SCAN can give a metal moments that are too large, or that the real one lacks, and can choose the wrong order."], "caution": "The crystal's structure or ground state is in some doubt; see the notes after the results.", "structure": {"cell": {"a": 3.106, "c": 9.802}, "sites": [["Y", "1a", 0, 0, 0], ["Ta", "2g", 0, 0, 0.3425], ["Fe", "1d", 0.5, 0.5, 0.5], ["Fe", "2h", 0.5, 0.5, 0.2091]], "relaxed_in": "r²SCAN", "starting_structure": "a guess, made by putting other elements into a known structure and scaling its cell"}, "values": {"anisotropy_constant_MJ_per_m3": 1.78, "anisotropy_energy_meV_per_magnetic_atom": 0.35, "easy_axis": "c", "direction_is_clear_of_the_k_point_error": true, "spin_magnetisation_T": 0.14, "orbital_moments_μB": {"spins along c": {"Y": -0.005, "Ta": -0.004, "Fe1": 0.039, "Fe2": 0.038}, "spins along a": {"Y": 0.001, "Ta": -0.004, "Fe1": 0.036, "Fe2": 0.034}}}, "ground_state": {"method": "r²SCAN", "program": "dft", "energy_above_hull_meV_per_atom": 140, "magnetic_order": "ferrimagnetic", "kind_of_order_is_decided_in_this_method": false}, "notes_on_the_results": {"notes": ["Spin–orbit coupling is added to the collinear state by second variation. In r²SCAN the spin moments within atomic spheres are Y −0.15, Ta −0.05, Fe1 −1.48, Fe2 1.49 μB.", "The easy axis is c. Spins at right angles to it, along a, cost 0.351 meV per magnetic atom more, so K = 1.78 MJ/m³, to within about 0.13 from the k-points and how they are summed.", "In meV per magnetic atom, the energy along a less that along c is made of +0.372 from spin–orbit coupling in second variation with smearing, −0.002 from removing the smearing and −0.018 from the dipolar fields between the atoms (without a sample's shape). Half the change in each element's spin–orbit energy is Y −0.066, Ta +0.319, Fe +0.085. That splits what two elements cause together equally between them, and would add up to the first part if second order were exact.", "Orbital moments are means over a site's atoms, projected on orthogonalised (Löwdin) atomic orbitals, in second variation, and positive where parallel to the atom's spin.", "The anisotropy field 2|K|/M would be 32.9 T and the hardness 10.97, but no field, magnetic hardness or energy product is given as a value where μ₀M is under 0.2 T.", "The dipolar part is summed over the spin density of the run without spin–orbit coupling. It leaves out each atom's field on itself, taking an atom to be all the points that lie nearest to it. With touching spheres as the atoms, it would be −0.017 meV per magnetic atom, in place of −0.018.", "In its projected form, r²SCAN sees the spin density only along the direction that is being tested, so a tilt of the spins away from that direction has no exchange field.", "The finest k-mesh has 11,664 points. The directions' energies are summed on it by tetrahedra, which have no smearing but converge more slowly with the k-mesh. The density, the spin and orbital moments and the elements' shares have a Gaussian smearing of 0.1 eV. The PAW data and the cutoff, of 561 eV, are the defaults of the DFT code.", "The remaining notes are on the crystal's structure and ground state.", "The magnetic order is undecided, since the lowest states are too close to rank with confidence."]}, "run_times": {"this_property": ["r²SCAN single point (6 atoms, 432 k-points, spin-polarised): 21 s on 4 vCPUs (Intel Xeon).", "NumPy and SciPy, dipolar sum over the spin density: 4 s on 4 vCPUs (Intel Xeon).", "r²SCAN single point with force-theorem magnetic anisotropy, continued from the converged state, 2 runs (6 atoms, 432 k-points, spin-polarised): 2.5 min (3,456-point k-mesh for the non-self-consistent bands) and 6.6 min (11,664-point k-mesh for the non-self-consistent bands) on 4 vCPUs (Intel Xeon).", "Together these used 38 vCPU-minutes."]}}